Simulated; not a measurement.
{"formula": "Zr3NiIr2Zn2In", "space_group": "Amm2", "property": "Bader charges", "method": {"name": "r²SCAN, with Bader's analysis of the density", "program": "our DFT code", "known_error": "In our tests on over 100 crystals, our DFT code's and VASP's mean charges of an element differed by 0.01 e in the median, and by about 0.3 e at most, in perchlorates, where our DFT code's match a calculation with all the electrons."}, "notes": ["A Bader charge is not an oxidation state: in a salt it's usually smaller, and in an alloy it also counts how the atoms share the space.", "Our own script averages the atoms' charges, and gives any maximum of the density on a bond between two like atoms of a non-metal or metalloid to those atoms.", "Electrons between the atoms, as in an electride, count as an atom's unless the density has a maximum there.", "The values leave out spin–orbit coupling."], "values": {"mean_charges_e": {"Zr": 1.65, "Ni": -0.82, "Ir": -1.92, "Zn": -0.13, "In": -0.04}, "mean_basin_volumes_Å3": {"Zr": 13.7, "Ni": 15.7, "Ir": 24.2, "Zn": 15.0, "In": 19.4}}, "structure": {"cell": {"a": 3.34, "b": 12.699, "c": 7.295}, "sites": [["Zr", "2a", 0, 0, 0], ["Zr", "4d", 0, 0.2081, 0.4104], ["Ni", "2a", 0, 0, 0.6339], ["Ir", "4e", 0.5, 0.1668, 0.1076], ["Zn", "4e", 0.5, 0.13, 0.7356], ["In", "2b", 0.5, 0, 0.3652]], "relaxed_in": "r²SCAN", "starting_structure": "a calculated one from the Open Quantum Materials Database"}, "ground_state": {"method": "r²SCAN", "program": "our DFT code", "energy_above_hull_meV_per_atom": 41, "magnetic_order": "none"}, "run_times": {"this_property": ["Our DFT code, r²SCAN single point with Bader charges (9 atoms, 600 k-points): 72 s on 4 vCPUs (AMD EPYC)."]}}